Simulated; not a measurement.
{"formula": "CaYMg14", "space_group": "P4/mmm", "property": "optical response and colour of a metal", "method": {"name": "r²SCAN", "program": "dft", "known_error": "In our tests on 21 metals, its reflectance near 633 nm missed the measured one by 4 percentage points in the median, but by 19 to 28 in copper, TiN and AuAl₂, and in an earlier test by 38 in VN."}, "notes": ["The spectrum is that of independent particles, without local fields or spin–orbit coupling. The free electrons' damping isn't calculated, but taken as 0.1 eV. The transitions between bands are smeared by 0.1 eV, and their lifetimes, which would smooth peaks and dips, are left out.", "A reflectance is a flat surface's at normal incidence, and the colour is that of its mirror reflection in daylight. They and ε are means over polarisations. The film is free-standing and has that mean ε, and the sunlight is AM1.5G. The sphere is far smaller than the wavelength, and a value for a range is a mean over photon energy.", "The lowest plasmon is taken as the first energy at which ε₁ rises through zero with an ε₂ under 2, or under 5 if that zero is sharp. The strongest peak of energy loss can lie far higher. Over 8 eV ε₁ often grazes zero, so the plasmon can be many eV wide, and another zero could have counted. Its energy hasn't been tested against measurement."], "values": {"unscreened_plasma_energy_of_free_electrons_eV": 4.45, "least_unscreened_plasma_energy_over_polarisations_eV": 3.9, "polarisation_of_plasmon_and_onset": "across c", "lowest_plasmon_eV": 10.8, "interband_onset_eV": null, "reflectance_percent": {"450 nm": 77, "550 nm": 79, "633 nm": 80, "650 nm": 81}, "permittivity_at_633_nm": {"ε1": -22, "ε2": 14}, "interband_ε2": {"0.5 eV": 111, "0.75 eV": 103, "1 eV": 77, "1.25 eV": 40, "1.5 eV": 25, "2 eV": 13, "3 eV": 5.9, "5 eV": 1.3}, "plasmonic_quality_−ε1/ε2_at_633_nm": 1.5, "colour_CIELAB": {"L*": 91, "a*": 0, "b*": 2, "C*": 2}, "sunlight_absorbed_by_an_opaque_piece_percent": 19, "daylight_through_a_10_nm_film_percent": 26, "width_of_hyperbolic_range_eV": 0.0, "absorption_of_a_small_sphere_in_water_um2_per_um3": {"400 to 700 nm": 13, "700 to 1350 nm": 2.2}, "mean_interband_ε2_from_800_to_2500_nm": 70}, "structure": {"cell": {"a": 6.944, "c": 8.006}, "sites": [["Ca", "1a", 0, 0, 0], ["Y", "1c", 0.5, 0.5, 0], ["Mg", "1b", 0, 0, 0.5], ["Mg", "1d", 0.5, 0.5, 0.5], ["Mg", "2e", 0, 0.5, 0.5], ["Mg", "2f", 0, 0.5, 0], ["Mg", "8r", 0.2522, 0.2522, 0.2669]], "relaxed_in": "r²SCAN", "starting_structure": "a calculated one from the Alexandria database"}, "ground_state": {"method": "r²SCAN", "program": "dft", "energy_above_hull_meV_per_atom": 27, "magnetic_order": "none"}, "notes_on_the_results": {"notes": ["The free electrons' plasma energy is 4.45 eV (4.7 across c and 3.9 along c). The plasmon is given for light polarised across c, where the crystal conducts best. With the transitions between bands, the lowest plasmon lies at 10.80 eV, where that polarisation's ε₁ rises through zero and ε₂, with the free electrons' part, is 0.09.", "For light polarised across c, the ε₂ of the transitions between bands is already over 1 at 0.3 eV, the lowest energy that is looked at, so no onset is given. A clear window, in which it stays under 1 just above the plasmon, is looked for only where the plasmon lies under 5 eV.", "At 633 nm, depending on the polarisation, it reflects 79% across c and 83% along c, a contrast of 4 points.", "The absorption of a small sphere of it in water has no strong, clear peak between 0.5 and 5 eV, but rises to 363 μm² per μm³ by 5 eV. The sphere's plasmon needs ε₁ near −3.5 and a small ε₂.", "From 0.41 eV to 0.65 eV, ε₁ is negative for one polarisation and positive for another. But to count as hyperbolic it has to be larger in size than ε₂ in both, and no such range is 0.05 eV wide. Within that stretch it comes nearest at 0.49 eV, where ε is −72 + 123i across c and 21 + 135i along c.", "The remaining notes are on the crystal's structure and ground state.", "The crystal's relaxation began in space group Amm2 with 16 atoms in the primitive cell, and ended within 0.03 Å of the higher symmetry of space group P4/mmm."]}, "run_times": {"this_property": ["r²SCAN single point with independent-particle optics (16 atoms, 150 k-points, 75-point k-mesh for the optics, 200 bands, k·p interpolation between the k-points): 4.9 min on 4 vCPUs (Intel Xeon)."]}}